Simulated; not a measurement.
{"pair": "Tc–Rh", "atomic_numbers": [43, 45], "series": ["Short-range repulsion between Tc and another atom", "Short-range repulsion between Rh and another atom"], "about": "The energy of two neutral atoms as they're pushed together, over that of the separate atoms in the same method. It sets how an ion scatters and slows in plasma etching, sputtering and implantation. Each value is that of the lowest electronic state found with the nuclei at rest. A real collision can be too fast to stay in that state, and can eject electrons, and in a solid the neighbours change the last few eV.", "method": "All-electron calculations in PySCF, spin-unrestricted, with scalar relativity (spin-free X2C), Gaussian nuclei, density fitting and no spin–orbit coupling. The basis is Dyall's uncontracted all-electron triple-zeta one, to which we added even-tempered diffuse functions, and d and f functions in its gaps. It has no counterpoise correction. Of the functionals, r²SCAN is the main one, and only ωB97M-V has a term for dispersion.", "search": "At each distance r²SCAN searched the spins and the numbers of filled σ, π, δ and φ orbitals, in the like double-zeta basis, with real orbitals and the symmetry C2v. It moved one electron at a time, tried the neighbouring distances' configurations and orbitals, and tried opposite spins on the two atoms. The other methods ranked up to twelve of its configurations within 2 eV of its lowest, in that basis. Its own lowest few and each of theirs were then run in the triple-zeta basis, where each method gives its lowest. They all start from r²SCAN's orbitals, so they can miss a state that it puts higher or lacks, as where Hartree–Fock would part the two spins further, or slide into another of the same symmetry. No solution's stability was tested, so one may be a saddle point, and too high. For each free atom, up to eight within 2 eV were run in every method. A d-block atom was also run from every high-spin filling of its s and d orbitals, and of their hybrids. Under about 100 eV, Hartree–Fock then made a like search of its own for the pair, and gives the lower of its two results. MP2 and CCSD(T) weren't run on that search's states. Since r²SCAN doesn't keep Tc's d⁵s², every method, with MP2 and CCSD(T), was also run under about 15 eV from the free atoms' Hartree–Fock orbitals, with Tc in that state and any spins opposed, and gives its lowest result.", "correlated_methods": "CCSD(T) is unrestricted MP2 in the triple-zeta basis, plus the difference between CCSD(T) and MP2 in the double-zeta one, without its highest empty orbitals. For the pair it's the lowest over the configurations that are lowest in r²SCAN, ωB97M-V or MP2. A run with an amplitude over 0.6 has broken down, and isn't counted, for the pair or for an atom. CCSD(T) also needs the same Hartree–Fock determinant in both bases. So under 100 eV it isn't given where a jump in the difference between their MP2 correlation energies suggests otherwise, as at about 0.2% of points. MP2 and CCSD(T) correlate the outer 32 of the 88 electrons, and are given only at distances where a gap still lies between those and the rest. In MP2 tests of four heavy pairs that freeze shallow shells, that raised the repulsion by up to 4% at 20 to 110 eV, and by up to 16% at a few eV.", "formulas": "ZBL, Kr–C and Molière aren't calculations of this pair. They're the general screened Coulomb formulas that simulators of sputtering and implantation use, with the last two on Firsov's screening length, as in SDTrimSP's manual (Mutzke et al., report IPP 2019-02).", "numerical_checks": "A sample of 89 pairs was searched again, about twice as widely. Atoms with open d shells are the hardest to search, and there is one such atom in 39 of those pairs, and two in 14. Of the sample's 1845 distances, the second search was over 0.05 eV lower at 5 (at worst by 0.08 eV, for Mg–La at 2.2 Å, or 4% of its energy of 2.11 eV), and the first at 4 (at worst by 0.12 eV, for Br–Zr at 2 Å, or 7.1% of its energy of -1.67 eV). At 24 test geometries of 12 pairs, a much finer grid, exact integrals on the same density, and dropping fewer nearly dependent functions each moved r²SCAN's repulsion by at most 0.004 eV, and at most 0.7%.", "lab_check": "This sort of pair hasn't been checked against measurements, which we have only for pairs of noble gases. Pairs of noble gases missed our check against 26 curves of 14 pairs, which were fitted to the scattering of fast beams between 1954 and 1974, and mostly come from one review (Leonas, Sov. Phys. Usp. 15, 266 (1973)). At the middles of those curves, from 0.4 to 78 eV, r²SCAN's closest approach is off by a mean 5.4% (the mark was 5%, the signed mean is +3.7% and the worst 13%), CCSD(T)'s by 5.4% and the ZBL formula's by 9.7%. In its changes between pairs, of a mean 0.61 Å, r²SCAN is off by 21% (the mark was a third), with the right sign in 219 of the 222 over 0.1 Å.", "doubts": ["Some of these results are doubtful; see the notes after them."], "free_atoms_in_r²SCAN": {"Tc": {"spin": 5, "highest_filled_level_eV": -3.62}, "Rh": {"spin": 3, "highest_filled_level_eV": -4.94, "spin_in_other_methods": {"LDA": 1, "MP2": 1}}}, "energies_eV": [{"distance_Å": 0.3, "r²SCAN": 11338.9, "LDA": 11310.6, "PBE0": 11331.9, "ωB97M-V": 11338.0, "Hartree–Fock": 11353.6, "ZBL": 11660.0, "Kr–C": 11050.8, "Molière": 11766.9}, {"distance_Å": 0.35, "r²SCAN": 7792.1, "LDA": 7768.3, "PBE0": 7787.2, "ωB97M-V": 7792.2, "Hartree–Fock": 7808.8, "ZBL": 7799.7, "Kr–C": 7378.9, "Molière": 8223.9}, {"distance_Å": 0.4, "r²SCAN": 5391.0, "LDA": 5370.9, "PBE0": 5386.4, "ωB97M-V": 5389.7, "Hartree–Fock": 5404.3, "ZBL": 5400.8, "Kr–C": 5088.2, "Molière": 5926.4}, {"distance_Å": 0.45, "r²SCAN": 3806.9, "LDA": 3791.0, "PBE0": 3803.8, "ωB97M-V": 3806.3, "Hartree–Fock": 3817.6, "MP2": 3811.2, "CCSD(T)": 3811.9, "ZBL": 3844.5, "Kr–C": 3601.0, "Molière": 4364.6}, {"distance_Å": 0.5, "r²SCAN": 2780.6, "LDA": 2768.1, "PBE0": 2778.3, "ωB97M-V": 2780.5, "Hartree–Fock": 2789.1, "MP2": 2783.4, "CCSD(T)": 2784.5, "ZBL": 2798.7, "Kr–C": 2604.0, "Molière": 3266.3}, {"distance_Å": 0.6, "r²SCAN": 1584.3, "LDA": 1574.9, "PBE0": 1582.8, "ωB97M-V": 1584.6, "Hartree–Fock": 1591.5, "MP2": 1586.3, "CCSD(T)": 1587.7, "ZBL": 1563.0, "Kr–C": 1433.9, "Molière": 1892.2}, {"distance_Å": 0.7, "r²SCAN": 931.0, "LDA": 923.2, "PBE0": 929.7, "ωB97M-V": 931.2, "Hartree–Fock": 937.3, "MP2": 932.6, "CCSD(T)": 933.8, "ZBL": 919.9, "Kr–C": 832.5, "Molière": 1131.1}, {"distance_Å": 0.8, "r²SCAN": 538.9, "LDA": 532.8, "PBE0": 537.8, "ωB97M-V": 539.0, "Hartree–Fock": 544.2, "MP2": 539.5, "CCSD(T)": 540.6, "ZBL": 563.0, "Kr–C": 502.4, "Molière": 690.9}, {"distance_Å": 0.9, "r²SCAN": 313.6, "LDA": 309.0, "PBE0": 312.8, "ωB97M-V": 313.7, "Hartree–Fock": 318.1, "MP2": 313.6, "CCSD(T)": 314.7, "ZBL": 355.3, "Kr–C": 312.0, "Molière": 428.9}, {"distance_Å": 1.0, "r²SCAN": 185.9, "LDA": 182.1, "PBE0": 185.4, "ωB97M-V": 186.1, "Hartree–Fock": 190.1, "MP2": 185.3, "CCSD(T)": 186.7, "ZBL": 230.0, "Kr–C": 197.9, "Molière": 269.6}, {"distance_Å": 1.1, "r²SCAN": 111.2, "LDA": 107.8, "PBE0": 110.9, "ωB97M-V": 111.3, "Hartree–Fock": 116.0, "MP2": 110.2, "CCSD(T)": 111.8, "ZBL": 152.2, "Kr–C": 127.5, "Molière": 171.2}, {"distance_Å": 1.2, "r²SCAN": 65.99, "LDA": 62.64, "PBE0": 65.71, "ωB97M-V": 66.08, "Hartree–Fock": 71.35, "MP2": 64.51, "CCSD(T)": 66.34, "ZBL": 102.8, "Kr–C": 83.2, "Molière": 109.6}, {"distance_Å": 1.3, "r²SCAN": 38.34, "LDA": 34.78, "PBE0": 38.12, "ωB97M-V": 38.42, "Hartree–Fock": 44.21, "MP2": 36.2, "CCSD(T)": 38.56, "ZBL": 70.63, "Kr–C": 54.8, "Molière": 70.67}, {"distance_Å": 1.4, "r²SCAN": 21.36, "LDA": 17.78, "PBE0": 21.17, "ωB97M-V": 21.4, "Hartree–Fock": 27.82, "MP2": 18.69, "CCSD(T)": 21.33, "ZBL": 49.34, "Kr–C": 36.38, "Molière": 45.84}, {"distance_Å": 1.5, "r²SCAN": 11.12, "LDA": 7.555, "PBE0": 11.01, "ωB97M-V": 11.2, "Hartree–Fock": 18.04, "MP2": 7.946, "CCSD(T)": 10.95, "ZBL": 34.99, "Kr–C": 24.29, "Molière": 29.88}, {"distance_Å": 1.6, "r²SCAN": 5.097, "LDA": 1.568, "PBE0": 5.094, "ωB97M-V": 5.271, "Hartree–Fock": 12.49, "MP2": 1.513, "CCSD(T)": 4.841, "ZBL": 25.15, "Kr–C": 16.31, "Molière": 19.57}, {"distance_Å": 1.8, "r²SCAN": -0.517, "LDA": -3.513, "PBE0": 0.018, "ωB97M-V": 0.309, "Hartree–Fock": 6.137, "MP2": -3.544, "CCSD(T)": -0.421, "ZBL": 13.46, "Kr–C": 7.445, "Molière": 8.486}, {"distance_Å": 2.0, "r²SCAN": -2.644, "LDA": -5.068, "PBE0": -2.069, "ωB97M-V": -1.613, "Hartree–Fock": 3.053, "MP2": -4.914, "CCSD(T)": -2.118, "ZBL": 7.497, "Kr–C": 3.444, "Molière": 3.726}], "closest_approach": {"about": "The turning point of a head-on collision with that energy in the centre-of-mass frame, by interpolating each method's energies.", "values": [{"energy_eV": 1, "distance_Å": {"r²SCAN": 1.723, "LDA": 1.614, "PBE0": 1.743, "ωB97M-V": 1.757, "MP2": 1.613, "CCSD(T)": 1.719, "ZBL": 2.765, "Kr–C": 2.326, "Molière": 2.325}, "formulas'_errors_in_%_of_r²SCAN's_distance": {"ZBL": 60.5, "Kr–C": 35.0, "Molière": 34.9}, "of_the_methods_but_Hartree–Fock": {"spread_in_%_of_r²SCAN's_distance": 8.4, "against_ZBL": "all stop the atoms closer together"}}, {"energy_eV": 3, "distance_Å": {"r²SCAN": 1.654, "LDA": 1.569, "PBE0": 1.66, "ωB97M-V": 1.667, "MP2": 1.57, "CCSD(T)": 1.648, "ZBL": 2.335, "Kr–C": 2.036, "Molière": 2.053}, "formulas'_errors_in_%_of_r²SCAN's_distance": {"ZBL": 41.2, "Kr–C": 23.1, "Molière": 24.2}, "of_the_methods_but_Hartree–Fock": {"spread_in_%_of_r²SCAN's_distance": 5.9, "against_ZBL": "all stop the atoms closer together"}}, {"energy_eV": 10, "distance_Å": {"r²SCAN": 1.515, "LDA": 1.471, "PBE0": 1.514, "ωB97M-V": 1.516, "Hartree–Fock": 1.662, "MP2": 1.476, "CCSD(T)": 1.512, "ZBL": 1.9, "Kr–C": 1.724, "Molière": 1.76}, "formulas'_errors_in_%_of_r²SCAN's_distance": {"ZBL": 25.4, "Kr–C": 13.8, "Molière": 16.2}, "of_the_methods_but_Hartree–Fock": {"spread_in_%_of_r²SCAN's_distance": 3.0, "against_ZBL": "all stop the atoms closer together"}}, {"energy_eV": 30, "distance_Å": {"r²SCAN": 1.343, "LDA": 1.323, "PBE0": 1.342, "ωB97M-V": 1.343, "Hartree–Fock": 1.383, "MP2": 1.33, "CCSD(T)": 1.344, "ZBL": 1.546, "Kr–C": 1.448, "Molière": 1.499}, "formulas'_errors_in_%_of_r²SCAN's_distance": {"ZBL": 15.1, "Kr–C": 7.8, "Molière": 11.6}, "of_the_methods_but_Hartree–Fock": {"spread_in_%_of_r²SCAN's_distance": 1.5, "against_ZBL": "all stop the atoms closer together"}}, {"energy_eV": 100, "distance_Å": {"r²SCAN": 1.121, "LDA": 1.114, "PBE0": 1.12, "ωB97M-V": 1.121, "Hartree–Fock": 1.13, "MP2": 1.118, "CCSD(T)": 1.122, "ZBL": 1.207, "Kr–C": 1.157, "Molière": 1.221}, "formulas'_errors_in_%_of_r²SCAN's_distance": {"ZBL": 7.7, "Kr–C": 3.2, "Molière": 8.9}, "of_the_methods_but_Hartree–Fock": {"spread_in_%_of_r²SCAN's_distance": 0.7, "against_ZBL": "all stop the atoms closer together"}}, {"energy_eV": 300, "distance_Å": {"r²SCAN": 0.908, "LDA": 0.906, "PBE0": 0.908, "ωB97M-V": 0.908, "Hartree–Fock": 0.911, "MP2": 0.908, "CCSD(T)": 0.909, "ZBL": 0.938, "Kr–C": 0.908, "Molière": 0.977}, "formulas'_errors_in_%_of_r²SCAN's_distance": {"ZBL": 3.3, "Kr–C": 0.0, "Molière": 7.5}, "of_the_methods_but_Hartree–Fock": {"spread_in_%_of_r²SCAN's_distance": 0.4, "against_ZBL": "all stop the atoms closer together"}}, {"energy_eV": 1000, "distance_Å": {"r²SCAN": 0.687, "LDA": 0.685, "PBE0": 0.686, "ωB97M-V": 0.687, "Hartree–Fock": 0.688, "MP2": 0.687, "CCSD(T)": 0.687, "ZBL": 0.684, "Kr–C": 0.665, "Molière": 0.725}, "formulas'_errors_in_%_of_r²SCAN's_distance": {"ZBL": -0.4, "Kr–C": -3.1, "Molière": 5.5}, "of_the_methods_but_Hartree–Fock": {"spread_in_%_of_r²SCAN's_distance": 0.3, "against_ZBL": "all stop the atoms farther apart"}}, {"energy_eV": 3000, "distance_Å": {"r²SCAN": 0.4875, "LDA": 0.4868, "PBE0": 0.4874, "ωB97M-V": 0.4875, "Hartree–Fock": 0.488, "MP2": 0.4877, "CCSD(T)": 0.4878, "ZBL": 0.4888, "Kr–C": 0.4778, "Molière": 0.515}, "formulas'_errors_in_%_of_r²SCAN's_distance": {"ZBL": 0.3, "Kr–C": -2.0, "Molière": 5.7}, "of_the_methods_but_Hartree–Fock": {"spread_in_%_of_r²SCAN's_distance": 0.2, "against_ZBL": "all stop the atoms closer together"}}]}, "momentum_transfer_cross_section": {"about": "The classical scattering integral of 1 − cos θ over the impact area, at that energy in the centre-of-mass frame, by our own quadrature. A calculated curve counts only where it's positive, so the pair's attraction is left out. The nuclear stopping is the energy that the moving atom loses to one at rest, integrated over the impact area, and so is that area times half its loss in a head-on collision. It's for the elements' mean masses, and leaves out electronic stopping.", "values": [{"energy_eV": 100, "area_Å²": {"r²SCAN": 4.45, "LDA": 4.4, "PBE0": 4.44, "ωB97M-V": 4.45, "MP2": 4.44, "CCSD(T)": 4.46, "ZBL": 5.31, "Kr–C": 4.82, "Molière": 5.29}, "formulas'_errors_in_%_of_r²SCAN's_area": {"ZBL": 19.2, "Kr–C": 8.3, "Molière": 19.0}, "nuclear_stopping": {"Tc on Rh": {"energy_in_the_laboratory_eV": 195, "eV_Å²": {"r²SCAN": 434.0, "ZBL": 517.0}}, "Rh on Tc": {"energy_in_the_laboratory_eV": 205, "eV_Å²": {"r²SCAN": 456.0, "ZBL": 544.0}}}}, {"energy_eV": 300, "area_Å²": {"r²SCAN": 3.01, "LDA": 2.99, "PBE0": 3.0, "ωB97M-V": 3.0, "MP2": 3.01, "CCSD(T)": 3.01, "ZBL": 3.28, "Kr–C": 3.06, "Molière": 3.49}, "formulas'_errors_in_%_of_r²SCAN's_area": {"ZBL": 9.0, "Kr–C": 1.8, "Molière": 16.1}, "nuclear_stopping": {"Tc on Rh": {"energy_in_the_laboratory_eV": 585, "eV_Å²": {"r²SCAN": 879.0, "ZBL": 958.0}}, "Rh on Tc": {"energy_in_the_laboratory_eV": 615, "eV_Å²": {"r²SCAN": 924.0, "ZBL": 1010.0}}}}, {"energy_eV": 1000, "area_Å²": {"r²SCAN": 1.79, "LDA": 1.78, "PBE0": 1.78, "ωB97M-V": 1.79, "MP2": 1.79, "CCSD(T)": 1.79, "ZBL": 1.8, "Kr–C": 1.7, "Molière": 2.01}, "formulas'_errors_in_%_of_r²SCAN's_area": {"ZBL": 0.8, "Kr–C": -4.6, "Molière": 12.5}, "nuclear_stopping": {"Tc on Rh": {"energy_in_the_laboratory_eV": 1951, "eV_Å²": {"r²SCAN": 1740.0, "ZBL": 1760.0}}, "Rh on Tc": {"energy_in_the_laboratory_eV": 2051, "eV_Å²": {"r²SCAN": 1830.0, "ZBL": 1850.0}}}}, {"energy_eV": 3000, "area_Å²": {"r²SCAN": 0.968, "LDA": 0.965, "PBE0": 0.967, "ωB97M-V": 0.968, "MP2": 0.969, "CCSD(T)": 0.969, "ZBL": 0.958, "Kr–C": 0.913, "Molière": 1.08}, "formulas'_errors_in_%_of_r²SCAN's_area": {"ZBL": -1.0, "Kr–C": -5.7, "Molière": 11.4}, "nuclear_stopping": {"Tc on Rh": {"energy_in_the_laboratory_eV": 5854, "eV_Å²": {"r²SCAN": 2830.0, "ZBL": 2800.0}}, "Rh on Tc": {"energy_in_the_laboratory_eV": 6153, "eV_Å²": {"r²SCAN": 2980.0, "ZBL": 2950.0}}}}]}, "electronic_states": {"about": "In r²SCAN. The screening is the energy as a share of the bare nuclei's repulsion. The spin is the excess of electrons with one spin over those with the other, or 2S. Where S² is well over S(S + 1), the determinant mixes several spin states, and its spin needn't be the true ground state's. Other methods' spins are given where their lowest configuration's differs. A dipole is positive if the second atom's end is. The next configuration's energy is over the lowest's, and is given only where one that was run lies within 1 eV. It has to differ in its numbers of σ, π, δ or φ electrons, or of doubly filled orbitals.", "values": [{"distance_Å": 0.3, "screening": 0.122, "electrons": "32 σ, 40 π, 12 δ, 4 φ", "spin": 0, "S²": 0.0, "highest_filled_level_eV": -5.03, "dipole_D": -0.07, "starts_tried": 14}, {"distance_Å": 0.35, "screening": 0.0979, "electrons": "34 σ, 38 π, 12 δ, 4 φ", "spin": 4, "S²": 6.0, "highest_filled_level_eV": -3.94, "dipole_D": 0.6, "spin_in_other_methods": {"LDA": 2, "ωB97M-V": 2}, "next_configuration_eV": 0.26, "starts_tried": 24}, {"distance_Å": 0.4, "screening": 0.0774, "electrons": "36 σ, 36 π, 12 δ, 4 φ", "spin": 0, "S²": 0.0, "highest_filled_level_eV": -4.08, "dipole_D": -0.51, "spin_in_other_methods": {"Hartree–Fock": 4}, "next_configuration_eV": 0.34, "starts_tried": 19}, {"distance_Å": 0.45, "screening": 0.0615, "electrons": "36 σ, 37 π, 12 δ, 3 φ", "spin": 2, "S²": 2.3, "highest_filled_level_eV": -4.06, "dipole_D": -0.97, "spin_in_other_methods": {"LDA": 0, "Hartree–Fock": 4}, "next_configuration_eV": 0.12, "starts_tried": 31}, {"distance_Å": 0.5, "screening": 0.0499, "electrons": "36 σ, 38 π, 13 δ, 1 φ", "spin": 4, "S²": 6.06, "highest_filled_level_eV": -4.87, "dipole_D": -1.51, "next_configuration_eV": 0.18, "starts_tried": 24}, {"distance_Å": 0.6, "screening": 0.0341, "electrons": "36 σ, 38 π, 14 δ", "spin": 6, "S²": 12.0, "highest_filled_level_eV": -4.08, "dipole_D": 0.5, "spin_in_other_methods": {"LDA": 4, "ωB97M-V": 4}, "next_configuration_eV": 0.19, "starts_tried": 30}, {"distance_Å": 0.7, "screening": 0.0234, "electrons": "36 σ, 38 π, 14 δ", "spin": 4, "S²": 6.35, "highest_filled_level_eV": -4.53, "dipole_D": -1.68, "spin_in_other_methods": {"Hartree–Fock": 6, "MP2": 6}, "next_configuration_eV": 0.11, "starts_tried": 26}, {"distance_Å": 0.8, "screening": 0.0155, "electrons": "36 σ, 38 π, 14 δ", "spin": 4, "S²": 6.07, "highest_filled_level_eV": -4.08, "dipole_D": -1.91, "next_configuration_eV": 0.62, "starts_tried": 18}, {"distance_Å": 0.9, "screening": 0.0101, "electrons": "36 σ, 38 π, 14 δ", "spin": 4, "S²": 6.07, "highest_filled_level_eV": -4.3, "dipole_D": -2.01, "next_configuration_eV": 0.45, "starts_tried": 23}, {"distance_Å": 1.0, "screening": 0.00667, "electrons": "36 σ, 38 π, 14 δ", "spin": 4, "S²": 6.08, "highest_filled_level_eV": -4.28, "dipole_D": -2.03, "spin_in_other_methods": {"Hartree–Fock": 6}, "next_configuration_eV": 0.22, "starts_tried": 22}, {"distance_Å": 1.1, "screening": 0.00439, "electrons": "37 σ, 36 π, 15 δ", "spin": 2, "S²": 2.01, "highest_filled_level_eV": -3.63, "dipole_D": -0.55, "spin_in_other_methods": {"Hartree–Fock": 6}, "next_configuration_eV": 0.07, "starts_tried": 24}, {"distance_Å": 1.2, "screening": 0.00284, "electrons": "37 σ, 36 π, 15 δ", "spin": 2, "S²": 2.01, "highest_filled_level_eV": -3.69, "dipole_D": -0.62, "next_configuration_eV": 0.34, "starts_tried": 39}, {"distance_Å": 1.3, "screening": 0.00179, "electrons": "37 σ, 36 π, 15 δ", "spin": 2, "S²": 2.01, "highest_filled_level_eV": -3.74, "dipole_D": -0.6, "spin_in_other_methods": {"LDA": 0, "PBE0": 0, "ωB97M-V": 0, "MP2": 0}, "next_configuration_eV": 0.0, "starts_tried": 39}, {"distance_Å": 1.4, "screening": 0.00107, "electrons": "36 σ, 36 π, 16 δ", "spin": 0, "S²": 0.54, "highest_filled_level_eV": -3.32, "dipole_D": -1.12, "next_configuration_eV": 0.12, "starts_tried": 32}, {"distance_Å": 1.5, "screening": 0.000598, "electrons": "36 σ, 36 π, 16 δ", "spin": 0, "S²": 0.46, "highest_filled_level_eV": -3.39, "dipole_D": -1.08, "next_configuration_eV": 0.19, "starts_tried": 34}, {"distance_Å": 1.6, "screening": 0.000293, "electrons": "36 σ, 36 π, 16 δ", "spin": 0, "S²": 0.44, "highest_filled_level_eV": -3.49, "dipole_D": -1.04, "next_configuration_eV": 0.21, "starts_tried": 32}, {"distance_Å": 1.8, "screening": -3.34e-05, "electrons": "36 σ, 38 π, 14 δ", "spin": 4, "S²": 6.16, "highest_filled_level_eV": -3.91, "dipole_D": -0.15, "spin_in_other_methods": {"LDA": 0, "PBE0": 2, "ωB97M-V": 0, "MP2": 0, "CCSD(T)": 0}, "next_configuration_eV": 0.12, "starts_tried": 39}, {"distance_Å": 2.0, "screening": -0.00019, "electrons": "36 σ, 38 π, 14 δ", "spin": 4, "S²": 6.34, "highest_filled_level_eV": -4.43, "dipole_D": -0.2, "spin_in_other_methods": {"MP2": 0}, "next_configuration_eV": 0.4, "starts_tried": 36}]}, "convergence_with_the_basis": [{"distance_Å": 0.5, "r²SCAN_eV": {"double_zeta": 2798.6, "triple_zeta": 2780.6, "quadruple_zeta": 2772.3}, "triple_over_quadruple_in_%": 0.3}, {"distance_Å": 0.9, "r²SCAN_eV": {"double_zeta": 316.2, "triple_zeta": 313.6, "quadruple_zeta": 311.5}, "triple_over_quadruple_in_%": 0.7}, {"distance_Å": 1.3, "r²SCAN_eV": {"double_zeta": 39.42, "triple_zeta": 38.34, "quadruple_zeta": 38.06}, "triple_over_quadruple_in_%": 0.8}, {"distance_Å": 1.6, "r²SCAN_eV": {"double_zeta": 5.575, "triple_zeta": 5.097, "quadruple_zeta": 5.049}, "triple_over_quadruple_in_%": 1.0}], "against_VASP": {"about": "How close VASP's PAW files can come. These are other runs than those above: r²SCAN without spin and with Fermi smearing of 0.3 eV, for the pair and its atoms, so that both codes treat spin and occupations alike. The values are free energies. VASP had its PBE-made files, a cubic box of 11 Å and the stated cutoff. Its error is against PySCF with all electrons, and includes those of its frozen cores, its overlapping spheres, its cutoff and its box, and that of PySCF's basis. The box's reached 3.5% in tests with Cs, at 3 eV. VASP's error is given as a percentage only where the all-electron repulsion is over 3 eV. A null is a run that didn't converge or finish, as VASP's may not where its spheres overlap far.", "values": [{"distance_Å": 1.0, "all_electrons_eV": 182.8, "VASP_eV": {"Tc and Rh at 400 eV": 13.65, "Tc_pv and Rh_pv at 400 eV": 186.7, "Tc_sv_GW and Rh_sv_GW at 900 eV": 210.9}, "error_in_%": {"Tc and Rh at 400 eV": -92.5, "Tc_pv and Rh_pv at 400 eV": 2.1, "Tc_sv_GW and Rh_sv_GW at 900 eV": 15.3}}, {"distance_Å": 1.1, "all_electrons_eV": 107.9, "VASP_eV": {"Tc and Rh at 400 eV": 2.311, "Tc_pv and Rh_pv at 400 eV": 107.8, "Tc_sv_GW and Rh_sv_GW at 900 eV": 120.4}, "error_in_%": {"Tc and Rh at 400 eV": -97.9, "Tc_pv and Rh_pv at 400 eV": 0.0, "Tc_sv_GW and Rh_sv_GW at 900 eV": 11.6}}, {"distance_Å": 1.2, "all_electrons_eV": 62.69, "VASP_eV": {"Tc and Rh at 400 eV": -2.125, "Tc_pv and Rh_pv at 400 eV": 61.17, "Tc_sv_GW and Rh_sv_GW at 900 eV": 68.1}, "error_in_%": {"Tc and Rh at 400 eV": -103.4, "Tc_pv and Rh_pv at 400 eV": -2.4, "Tc_sv_GW and Rh_sv_GW at 900 eV": 8.6}}, {"distance_Å": 1.3, "all_electrons_eV": 34.99, "VASP_eV": {"Tc and Rh at 400 eV": -3.369, "Tc_pv and Rh_pv at 400 eV": 34.08, "Tc_sv_GW and Rh_sv_GW at 900 eV": 37.52}, "error_in_%": {"Tc and Rh at 400 eV": -109.6, "Tc_pv and Rh_pv at 400 eV": -2.6, "Tc_sv_GW and Rh_sv_GW at 900 eV": 7.2}}, {"distance_Å": 1.4, "all_electrons_eV": 18.07, "VASP_eV": {"Tc and Rh at 400 eV": -3.526, "Tc_pv and Rh_pv at 400 eV": 18.2, "Tc_sv_GW and Rh_sv_GW at 900 eV": 19.2}, "error_in_%": {"Tc and Rh at 400 eV": -119.5, "Tc_pv and Rh_pv at 400 eV": 0.7, "Tc_sv_GW and Rh_sv_GW at 900 eV": 6.3}}, {"distance_Å": 1.5, "all_electrons_eV": 7.873, "VASP_eV": {"Tc and Rh at 400 eV": -3.643, "Tc_pv and Rh_pv at 400 eV": 8.559, "Tc_sv_GW and Rh_sv_GW at 900 eV": 8.322}, "error_in_%": {"Tc and Rh at 400 eV": -146.3, "Tc_pv and Rh_pv at 400 eV": 8.7, "Tc_sv_GW and Rh_sv_GW at 900 eV": 5.7}}, {"distance_Å": 1.6, "all_electrons_eV": 1.864, "VASP_eV": {"Tc and Rh at 400 eV": -4.046, "Tc_pv and Rh_pv at 400 eV": 2.611, "Tc_sv_GW and Rh_sv_GW at 900 eV": 2.036}}, {"distance_Å": 1.8, "all_electrons_eV": -3.518, "VASP_eV": {"Tc and Rh at 400 eV": -5.057, "Tc_pv and Rh_pv at 400 eV": -3.129, "Tc_sv_GW and Rh_sv_GW at 900 eV": -3.469}}, {"distance_Å": 2.0, "all_electrons_eV": -4.901, "VASP_eV": {"Tc and Rh at 400 eV": -5.332, "Tc_pv and Rh_pv at 400 eV": -4.804, "Tc_sv_GW and Rh_sv_GW at 900 eV": -4.877}}, {"distance_Å": 2.2, "all_electrons_eV": -4.752, "VASP_eV": {"Tc and Rh at 400 eV": -4.885, "Tc_pv and Rh_pv at 400 eV": -4.745, "Tc_sv_GW and Rh_sv_GW at 900 eV": -4.735}}, {"distance_Å": 2.4, "all_electrons_eV": -4.091, "VASP_eV": {"Tc and Rh at 400 eV": -4.147, "Tc_pv and Rh_pv at 400 eV": -4.096, "Tc_sv_GW and Rh_sv_GW at 900 eV": -4.075}}]}, "notes_on_the_results": {"doubts": ["r²SCAN's lowest free Tc atom has a hybrid of s and dz², where Hartree–Fock's and CCSD(T)'s is d⁵s². So their curves end in unlike atoms, and r²SCAN's last few eV are less sure, as are the formulas' errors against them.", "At 1 Å a coupled-cluster amplitude is over 0.25, so one determinant describes the pair poorly, and MP2 and CCSD(T) are less sure there.", "At 1.4, 1.5, 1.6, 1.8, 2 Å MP2 is over 1.5 eV and over 10% from CCSD(T), so its second order isn't enough there."]}, "run_times": ["a free atom's levels in PySCF, in r²SCAN and then Hartree–Fock, to choose its frozen core, 2 runs (1 atoms): 6 to 23 s each on 16 vCPUs (AMD EPYC).", "all-electron runs of a free atom in PySCF: a search of its configurations in r²SCAN, and then LDA, PBE0, ωB97M-V, Hartree–Fock, MP2 and CCSD(T), 2 runs (1 atoms): 128 to 159 s each on 16 vCPUs (AMD EPYC, Intel Xeon).", "all-electron runs of the pair at each distance in PySCF: a search of its configurations in r²SCAN, and then LDA, PBE0, ωB97M-V, Hartree–Fock, MP2 and CCSD(T) (2 atoms): 12,357 s on 32 vCPUs (Intel Xeon).", "a search of the pair's configurations, in all-electron Hartree–Fock in PySCF (2 atoms): 4,721 s on 16 vCPUs (AMD EPYC).", "all-electron runs of a free atom in PySCF, from each high-spin filling of its s and d orbitals: r²SCAN, LDA, PBE0, ωB97M-V, Hartree–Fock, MP2 and CCSD(T), 2 runs (1 atoms): 159 to 650 s each on 16 vCPUs (AMD EPYC, Intel Xeon).", "all-electron runs of the pair in PySCF, in each method, from its free atoms' Hartree–Fock orbitals (2 atoms): 2,016 s on 16 vCPUs (AMD EPYC).", "all-electron r²SCAN single points without spin in PySCF, of the pair and its atoms (2 atoms): 229 s on 16 vCPUs (AMD EPYC)."]}